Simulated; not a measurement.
{"formula": "FeWCl5", "space_group": "C2/c", "property": "band gap and magnetic moments under pressure", "method": {"name": "r²SCAN+U+rVV10 (U = 2.5 eV on Fe and 3 eV on W), from cells of slightly less and more volume with the shape and atoms relaxed, at 0 K", "program": "dft", "known_error": "In our tests of r²SCAN on nine mostly stiff crystals without moments, the gap's dE/d ln V was on average 1.0 eV from the measured one and its dE/dP 7 meV per GPa, though a soft crystal's error per GPa can be many times that, and those tests say nothing of a magnet's slopes."}, "notes": ["Its molecules, chains or layers are only weakly bound to one another, so the modulus, and any slope per GPa, is rough.", "The slopes leave out spin–orbit coupling, which can change them.", "The remaining notes are on the crystal's structure and ground state.", "The magnetic orders were compared without spin–orbit coupling, which is strong on W, and can change which is lowest.", "r²SCAN+U+rVV10 can choose the wrong magnetic order, or give one to a crystal that really has none."], "caution": "Some of these results are doubtful; see the notes after them.", "values": {"gap_slope_with_pressure_meV_per_GPa": -43.8, "gap_slope_with_log_volume_eV": 0.86, "least_direct_gap_slope_with_log_volume_eV": 0.85, "log_moment_slope_with_log_volume": 0.08, "hydrostatic_bulk_modulus_GPa": 19.6}, "structure": {"cell": {"a": 6.289, "b": 17.773, "c": 11.828, "beta": 99.97}, "sites": [["Fe", "4e", 0, 0.0437, 0.25], ["Fe", "4e", 0, 0.6577, 0.25], ["W", "4e", 0, 0.2532, 0.25], ["W", "4e", 0, 0.448, 0.25], ["Cl", "8f", 0.1182, 0.3506, 0.1265], ["Cl", "8f", 0.1392, 0.0459, 0.6305], ["Cl", "8f", 0.1229, 0.4502, 0.6324], ["Cl", "8f", 0.1225, 0.1514, 0.1319], ["Cl", "8f", 0.1388, 0.2527, 0.6312]], "relaxed_in": "r²SCAN+U+rVV10 (U = 2.5 eV on Fe and 3 eV on W)", "starting_structure": "a measured one from the Crystallography Open Database"}, "ground_state": {"method": "r²SCAN+U+rVV10", "program": "dft", "energy_above_hull_meV_per_atom": 13, "band_gap_eV": 2.87, "band_gap_with_spin_orbit_eV": 2.85, "magnetic_order": "ferrimagnetic"}, "notes_on_the_results": {"notes": ["With 2% less and more volume (steps of 0.02 in ln V), and the shape and atoms relaxed, in the same magnetic order, the pressure changes by +0.43 and −0.35 GPa, which is a bulk modulus of 19.6 GPa. Each 1% of volume changes a by 0.19%, b by 0.24% and c by 0.55%, and the angles too.", "The r²SCAN+U+rVV10 gap changes by −18 meV when squeezed and by +16 meV when stretched, so dE/d ln V is 0.86 eV and dE/dP is −43.8 meV per GPa.", "The least direct gap changes by −17 meV when squeezed and by +17 meV when stretched, so its dE/d ln V is 0.85 eV and its dE/dP is −43.2 meV per GPa.", "The integral of the spin density's size, which is 0.99 μB per atom, changes by −0.16% when squeezed and by +0.14% when stretched, so d ln m/d ln V is 0.08.", "A slope of under 1 eV in the volume is within the method's error, so even its sign is unsure.", "The remaining notes are on the crystal's structure and ground state.", "Its cell's b ends 6% longer than in the measured structure from which it began, which is beyond the usual error.", "Its opposed Fe and W moments are equal, as in an antiferromagnet, and it counts as ferrimagnetic only because no symmetry relates their sites.", "A U works against bonds between atoms of Mo or W, and favours moments in their place. In this crystal, atoms of Mo or W have moments, and their polyhedra share edges or faces. Not all such neighbours really bond. But if these do, their moments, their couplings and the gap may be false, and a form with shorter bonds may be more stable.", "The gap in r²SCAN+U+rVV10 may be too narrow, but a U on Mo or W can also open a gap in a crystal that is really a metal."]}, "run_times": {"this_property": ["r²SCAN+U+rVV10 relaxation in a fixed cell, 9 runs (28 atoms, 72 k-points, spin-polarised): from 86 s (2 steps) to 4.9 min (4 steps) on 16 vCPUs (Intel Xeon), summing to 20 min.", "r²SCAN+U+rVV10 single point with band energies, 3 runs (28 atoms, 72 k-points, bands at 54 k-points, spin-polarised): 59 s to 1.8 min each on 16 vCPUs (Intel Xeon), summing to 4.4 min.", "Together these used 6.4 vCPU-hours."]}}